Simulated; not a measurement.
{"formula": "LaRh2Al2", "space_group": "I4/mmm", "property": "relaxed structure and formation energy", "method": {"name": "r²SCAN", "program": "dft", "known_error": "On alloys and other crystals with few anions or none in our tests, it missed measured formation enthalpies by 0.05 eV per atom and volumes by 1.5% on average. Its competing phases and elements may have used any of our builds. Put on one zero, their energies agreed within 0.13 meV per atom in nine of ten, but about one magnetic run in fifty ended in another state."}, "notes": ["A learned potential took the relaxation's first steps, and DFT finished it. No distortion of lower symmetry was looked for, except any that an order of spins or orbitals brings, so the crystal may be unstable against one.", "The hull is built from a list of measured and predicted phases of these elements, in the same method. Most of those were relaxed by a learned potential and then loosely by DFT, which in a few left the potential's cell as it was.", "In our tests the cohesive energies of 22 transition metals missed by 0.4 eV per atom on average, and a compound carries its elements' errors in proportion.", "The states at the Fermi level are averaged over about 0.1 eV.", "A label such as Rh1 counts that element's sites, in the structure's order.", "The formation energy is relative to double hcp La, fcc Rh and fcc Al."], "values": {"formation_energy_eV_per_atom": -0.92, "energy_above_hull_meV_per_atom": 65, "cohesive_energy_eV_per_atom": 5.32, "band_gap_eV": 0.0, "states_at_fermi_level_per_eV_per_atom": 0.45, "unenhanced_sommerfeld_coefficient_mJ_per_K2_per_mol_of_atoms": 1.07, "density_g_per_cm3": 6.99, "volume_Å3_per_atom": 18.95, "magnetic_order": "none", "dimensions_of_bonding": 3, "is_polar": false, "nearest_neighbours_Å": {"Rh–Al": 2.45, "La–Rh": 3.26}, "neighbours": {"La": "8 Rh (4 at 3.26 and 4 at 3.29 Å) and 8 Al (4 at 3.27 and 4 at 3.46 Å)", "Rh1": "4 Al at 2.45 Å, 4 Rh at 3.02 Å and 4 La at 3.26 Å [distorted cuboctahedron]", "Rh2": "5 Al (4 at 2.56 and 1 at 2.57 Å), 1 Rh at 2.84 Å and 4 La at 3.29 Å", "Al1": "4 Rh at 2.56 Å, 4 Al at 3.02 Å and 4 La at 3.46 Å", "Al2": "5 Rh (4 at 2.45 and 1 at 2.57 Å) and 4 La at 3.27 Å"}, "lowest_mixture_of_other_formulas": [{"formula": "LaRhAl", "space_group": "Pnma", "share_of_atoms": 0.6, "formation_energy_eV_per_atom": -0.864, "structure_is_from": "the Materials Project"}, {"formula": "RhAl", "space_group": "Pm-3m", "share_of_atoms": 0.4, "formation_energy_eV_per_atom": -1.167, "structure_is_from": "the Materials Project"}], "energy_above_that_mixture_meV_per_atom": 65}, "structure": {"cell": {"a": 4.271, "c": 20.77}, "sites": [["La", "4e", 0, 0, 0.1313], ["Rh", "4d", 0, 0.5, 0.25], ["Rh", "4e", 0, 0, 0.4317], ["Al", "4c", 0, 0.5, 0], ["Al", "4e", 0, 0, 0.3082]], "relaxed_in": "r²SCAN", "before_relaxation": {"source": "a calculated one from the Alexandria database", "space_group": "I4/mmm", "cell": {"a": 4.293, "c": 20.807}, "sites": [["La", "4e", 0, 0, 0.1311], ["Rh", "4d", 0, 0.5, 0.25], ["Rh", "4e", 0, 0, 0.4314], ["Al", "4c", 0, 0.5, 0], ["Al", "4e", 0, 0, 0.3091]]}}, "notes_on_the_results": {"notes": ["Another structure of this formula, one from OQMD in space group P4/nmm, lies 22 meV per atom below the crystal. That structure has a formation energy of −0.942 eV per atom and 18.9 Å³ per atom, and is listed with 10 atoms in its primitive cell. On its own mesh of k-points, that structure's gap is zero in r²SCAN.", "No lower state came from starting with parallel or opposed spins. The first, coarse run had moments, which died in the relaxation."]}, "run_times": {"relaxation_and_ground_state": ["The learned potential PET-MAD, first guess at the structure, which DFT may not use (10 atoms): 13 s on 4 vCPUs (AMD EPYC).", "r²SCAN single point, 8 runs (10 atoms): from 5 s (243 k-points, light settings) to 34 s (243 k-points, spin-polarised, light settings) on 4 vCPUs, summing to 1.8 min.", "r²SCAN single point, 4 runs (20 atoms, 100 k-points, spin-polarised, light settings): 15 to 37 s each on 16 vCPUs, summing to 1.8 min.", "r²SCAN relaxation, 3 runs (10 atoms, 4 steps): from 8 s to 12 s (both of those: 243 k-points, spin-polarised) on 16 vCPUs, summing to 31 s.", "r²SCAN single point with band energies (10 atoms, 243 k-points, bands at 127 k-points): 13 s on 16 vCPUs (Intel Xeon).", "Together these used 49 vCPU-minutes."]}}